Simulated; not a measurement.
{"series": "Capture at the levels of Re_Si in α-quartz SiO₂", "what_changes": "the charge", "about": "These values are gathered from the members' own records, and the series may have further members that aren't given here. A pair of members is compared in the methods that have both. The methods disagree on it if two put it in opposite orders, each by more than any stated margin, and it's otherwise too close to tell if one is within that margin. Signs are counted likewise. A percentage is null where the mean size is within the margin. Agreement between methods doesn't show that they're right.", "quantities": [{"quantity": "the level above the valence band, in eV", "methods_and_checks": ["DFT, in supercells of 120 to 224 sites, with the screened hybrid HSE06, r²SCAN with 1/ε∞ of exact exchange (DD-r²SCAN), the middle-range hybrid HISS and plain r²SCAN. Each has its own band edges and its own curves, along the line between the two charges' minima. A small v is a vacancy. HSE06's levels passed their lab check, missing 55 measured ones, mostly in Si, Ge and GaN, by 0.13 eV on average (10% of the gap), while HISS's and r²SCAN's failed it. HSE06's differences within a host missed by 0.14 eV, nearly their own mean size, its only three in oxides were about 0.4 eV too shallow, and no gate oxide or silicon nitride was checked."], "members": [{"member": "(+2/+1)", "note": "Its own record has further notes.", "HSE06": 1.58, "DD-r²SCAN": 2.71, "HISS": 1.94, "r²SCAN": 0.93}, {"member": "(+1/0)", "note": "Its own record has further notes.", "HSE06": 3.85, "DD-r²SCAN": 5.46, "HISS": 4.43, "r²SCAN": 3.08}, {"member": "(0/-1)", "note": "Its own record has further notes.", "HSE06": 5.84, "DD-r²SCAN": 7.35, "HISS": 6.47, "r²SCAN": 5.0}], "agreement": {"margin": 0.03, "all methods": {"on_each_member's_sign": {"agree": 3, "disagree": 0}, "on_each_pair's_order": {"agree": 3, "disagree": 0}}, "DD-r²SCAN against HSE06": {"on_each_member's_sign": {"agree": 3, "disagree": 0}, "on_each_pair's_order": {"agree": 3, "disagree": 0}, "mean_difference": 1.42, "mean_absolute_difference_as_percent_of_the_mean_size": 37.7, "mean_absolute_difference_in_changes_between_members_as_percent_of_their_mean_size": 11.3}, "HISS against HSE06": {"on_each_member's_sign": {"agree": 3, "disagree": 0}, "on_each_pair's_order": {"agree": 3, "disagree": 0}, "mean_difference": 0.523, "mean_absolute_difference_as_percent_of_the_mean_size": 13.9, "mean_absolute_difference_in_changes_between_members_as_percent_of_their_mean_size": 6.3}, "r²SCAN against HSE06": {"on_each_member's_sign": {"agree": 3, "disagree": 0}, "on_each_pair's_order": {"agree": 3, "disagree": 0}, "mean_difference": -0.753, "mean_absolute_difference_as_percent_of_the_mean_size": 20.1, "mean_absolute_difference_in_changes_between_members_as_percent_of_their_mean_size": 4.5}}}, {"quantity": "the mean of the two charges' relaxation energies, in eV", "methods_and_checks": ["DFT, in supercells of 120 to 224 sites, with the screened hybrid HSE06, r²SCAN with 1/ε∞ of exact exchange (DD-r²SCAN), the middle-range hybrid HISS and plain r²SCAN. Each has its own band edges and its own curves, along the line between the two charges' minima. A small v is a vacancy. These missed their lab check: 20 in HSE06, mostly in GaN, were too large by 0.17 eV on average (53% of their mean), as an offset and not a factor, though changes within a host were good to 28%."], "members": [{"member": "(+2/+1)", "note": "Its own record has further notes.", "DD-r²SCAN": 1.38, "HISS": 1.35, "r²SCAN": 1.2}, {"member": "(+1/0)", "note": "Its own record has further notes.", "HSE06": 1.41, "DD-r²SCAN": 1.51, "HISS": 1.48, "r²SCAN": 1.41}, {"member": "(0/-1)", "note": "Its own record has further notes.", "HSE06": 1.43, "DD-r²SCAN": 1.51, "HISS": 1.49, "r²SCAN": 1.36}]}, {"quantity": "the classical barrier to capturing an electron, in eV, where the level is in the gap and the curves give one under 2.5", "methods_and_checks": ["DFT, in supercells of 120 to 224 sites, with the screened hybrid HSE06, r²SCAN with 1/ε∞ of exact exchange (DD-r²SCAN), the middle-range hybrid HISS and plain r²SCAN. Each has its own band edges and its own curves, along the line between the two charges' minima. A small v is a vacancy. These missed their lab check: half of 16 in HSE06 were 0.12 to 2.3 eV where the measured activation energy is under 0.09, so a high one doesn't show that the real capture is slow."], "members": [{"member": "(+2/+1)", "note": "Its own record has further notes. HSE06's is over 2.5."}, {"member": "(+1/0)", "note": "Its own record has further notes. HSE06's and r²SCAN's rest on an extended curve."}, {"member": "(0/-1)", "note": "Its own record has further notes. HSE06's, DD-r²SCAN's, HISS's and r²SCAN's rest on an extended curve.", "HSE06": 0.04, "r²SCAN": 0.01}]}, {"quantity": "the classical barrier to capturing a hole, in eV, where the level is in the gap and the curves give one under 2.5", "methods_and_checks": ["DFT, in supercells of 120 to 224 sites, with the screened hybrid HSE06, r²SCAN with 1/ε∞ of exact exchange (DD-r²SCAN), the middle-range hybrid HISS and plain r²SCAN. Each has its own band edges and its own curves, along the line between the two charges' minima. A small v is a vacancy. These missed their lab check: half of 16 in HSE06 were 0.12 to 2.3 eV where the measured activation energy is under 0.09, so a high one doesn't show that the real capture is slow."], "members": [{"member": "(+2/+1)", "note": "Its own record has further notes. HSE06's, DD-r²SCAN's and HISS's rest on an extended curve.", "HSE06": 0.02, "HISS": 0.08, "r²SCAN": 0.02}, {"member": "(+1/0)", "note": "Its own record has further notes."}, {"member": "(0/-1)", "note": "Its own record has further notes. HSE06's is over 2.5."}]}]}